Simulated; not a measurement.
{"formula": "Hf3Zr2Ni2", "space_group": "C2/m", "property": "relaxed structure and formation energy", "method": {"name": "r²SCAN", "program": "dft", "known_error": "On alloys and other crystals with few anions or none in our tests, it missed measured formation enthalpies by 0.05 eV per atom and volumes by 1.5% on average. Its competing phases and elements may have used one too. Put on one zero, their energies agreed within 0.13 meV per atom in nine of ten, but about one magnetic run in fifty ended in another state."}, "notes": ["A learned potential took the relaxation's first steps, and DFT finished it. No distortion of lower symmetry was looked for, except any that an order of spins or orbitals brings, so the crystal may be unstable against one.", "The values with spin–orbit coupling rest on a further run, with no atom moved. All the others leave it out.", "The hull is built from a list of measured and predicted phases of these elements, in the same method. Most of those were relaxed by a learned potential and then loosely by DFT, which in a few left the potential's cell as it was.", "In our tests the cohesive energies of 22 transition metals missed by 0.4 eV per atom on average, and a compound carries its elements' errors in proportion.", "The states at the Fermi level are averaged over about 0.1 eV.", "A label such as Hf1 counts that element's sites, in the structure's order.", "The formation energy is relative to hcp Hf, ω-Zr (lower in r²SCAN than its usual form) and ferromagnetic fcc Ni.", "Our list of phases has no other structure of this formula, so none was compared."], "values": {"formation_energy_eV_per_atom": -0.266, "energy_above_hull_meV_per_atom": 33, "cohesive_energy_eV_per_atom": 5.95, "band_gap_eV": 0.0, "states_at_fermi_level_per_eV_per_atom": 0.8, "unenhanced_sommerfeld_coefficient_mJ_per_K2_per_mol_of_atoms": 1.89, "density_g_per_cm3": 10.33, "volume_Å3_per_atom": 19.18, "magnetic_order": "none", "formation_energy_with_spin_orbit_eV_per_atom": -0.272, "band_gap_with_spin_orbit_eV": 0.0, "states_at_fermi_level_with_spin_orbit_per_eV_per_atom": 0.81, "dimensions_of_bonding": 3, "is_polar": false, "nearest_neighbours_Å": {"Hf–Ni": 2.56, "Zr–Ni": 2.72}, "neighbours": {"Hf1": "4 Ni at 2.56 Å, 6 Zr (4 at 3.20 and 2 at 3.44 Å) and 4 Hf (2 at 3.27 and 2 at 3.29 Å)", "Hf2": "3 Ni (2 at 2.59 and 1 at 2.80 Å), 6 Hf at 3.04 to 3.29 Å and 4 Zr at 3.30 Å", "Zr": "4 Ni (2 at 2.72, 1 at 3.37 and 1 at 3.40 Å, the nearest two 74° apart), 7 Hf (2 at 3.20, 4 at 3.30 and 1 at 3.44 Å) and 4 Zr (2 at 3.27 and 2 at 3.29 Å)", "Ni": "5 Hf (2 at 2.56, 2 at 2.59 and 1 at 2.80 Å), 4 Zr (2 at 2.72, 1 at 3.37 and 1 at 3.40 Å) and 2 Ni at 3.27 Å"}, "lowest_mixture_of_other_formulas": [{"formula": "HfNi", "space_group": "Cmcm", "share_of_atoms": 0.571, "formation_energy_eV_per_atom": -0.5, "structure_is_from": "the Materials Project"}, {"formula": "HfZr2", "space_group": "P6/mmm", "share_of_atoms": 0.429, "formation_energy_eV_per_atom": -0.03, "structure_is_from": "OQMD"}], "energy_above_that_mixture_meV_per_atom": 33}, "structure": {"cell": {"a": 11.077, "b": 3.27, "c": 8.157, "beta": 114.65}, "sites": [["Hf", "2a", 0, 0, 0], ["Hf", "4i", 0.114, 0, 0.442], ["Zr", "4i", 0.3417, 0, 0.1856], ["Ni", "4i", 0.339, 0, 0.771]], "relaxed_in": "r²SCAN", "before_relaxation": {"source": "a calculated one from the Alexandria database", "space_group": "C2/m", "cell": {"a": 11.134, "b": 3.279, "c": 8.197, "beta": 115.11}, "sites": [["Hf", "2a", 0, 0, 0], ["Hf", "4i", 0.1142, 0, 0.4444], ["Zr", "4i", 0.3426, 0, 0.183], ["Ni", "4i", 0.3385, 0, 0.7694]]}}, "notes_on_the_results": {"notes": ["The relaxed crystal is itself among the listed phases, one from Alexandria.", "No lower state came from starting with parallel or opposed spins."]}, "run_times": {"relaxation_and_ground_state": ["The learned potential PET-OMat, first guess at the structure, which DFT may not use (7 atoms): 11 s on 4 vCPUs (Intel Xeon).", "r²SCAN single point, 17 runs: from 8 s (7 atoms, 288 k-points, light settings) to 84 s (14 atoms, 144 k-points, spin-polarised, light settings) on 4 vCPUs, summing to 10 min.", "r²SCAN single point, 2 runs: 10 s (7 atoms, 735 k-points) and 19 s (14 atoms, 144 k-points, spin-polarised, light settings) on 16 vCPUs (AMD EPYC).", "r²SCAN relaxation (7 atoms, 288 k-points, 5 steps): 42 s on 4 vCPUs (Intel Xeon 6975P-C).", "r²SCAN single point with band energies (7 atoms, 400 k-points, bands at 463 k-points): 47 s on 4 vCPUs (Intel Xeon Platinum 8488C).", "r²SCAN single point with density of states (7 atoms, 144 k-points, 1,152-point k-mesh for the density of states): 20 s on 4 vCPUs (Intel Xeon Platinum 8488C).", "r²SCAN+SOC single point with density of states (7 atoms, 144 k-points, 1,152-point k-mesh for the density of states): 4.6 min on 4 vCPUs (AMD EPYC 7R43).", "Together these used 74 vCPU-minutes."]}}